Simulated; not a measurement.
{"formula": "NbV2Fe3", "space_group": "P4/mmm", "property": "electric field gradients and quadrupole couplings", "method": {"name": "r²SCAN", "program": "dft", "known_error": "In our tests on 74 crystals, none a known magnet or with a U, 83 quadrupole couplings lay typically 10% from the measured ones, but small ones can be far off, and in four salts with nearly degenerate d orbitals Fe's Mössbauer splittings were mostly 1.6 to 3 times too large."}, "notes": ["The gradients are for atoms at rest. Vzz is the tensor's principal value of largest size. A coupling is the size of eQVzz/h, for the isotope's tabulated quadrupole moment Q (Stone, IAEA, INDC(NDS)-0833, 2021). A site's number counts its element's sites in the structure's order.", "The gradients are those of the magnetic state, whose order, uneven filling of the orbitals or slight distortion can give a site a gradient or an asymmetry that the structure's symmetry forbids. Where it makes a site's atoms differ, the largest is given. An NQR line leaves out the hyperfine field of that order, which would split it.", "The remaining notes are on the crystal's structure and ground state.", "r²SCAN puts the magnetic metals Cr, Fe and Co too low in energy beside many of their compounds, so one that has been made can seem unstable, most of all where that element is among its competing phases.", "r²SCAN can give a metal moments that are too large, or that the real one lacks, and can choose the wrong order."], "caution": "Some of these results are doubtful; see the notes after them.", "structure": {"cell": {"a": 2.958, "c": 9.118}, "sites": [["Nb", "1a", 0, 0, 0], ["V", "2g", 0, 0, 0.3393], ["Fe", "1d", 0.5, 0.5, 0.5], ["Fe", "2h", 0.5, 0.5, 0.1882]], "relaxed_in": "r²SCAN", "starting_structure": "a calculated one from the Alexandria database"}, "values": {"sites": {"Nb": {"Vzz_1e21_V_per_m2": 0.1, "asymmetry": 0.0, "Vzz_axis": "along c", "isotope": "93Nb", "quadrupole_coupling_size_MHz": 0.786, "highest_NQR_line_MHz": 0.131}, "V": {"Vzz_1e21_V_per_m2": 0.05, "asymmetry": 0.0, "isotope": "51V", "quadrupole_coupling_size_MHz": 0.058, "highest_NQR_line_MHz": 0.012}, "Fe1": {"Vzz_1e21_V_per_m2": -0.86, "asymmetry": 0.0}, "Fe2": {"Vzz_1e21_V_per_m2": -0.09, "asymmetry": 0.0}}}, "ground_state": {"method": "r²SCAN", "program": "dft", "energy_above_hull_meV_per_atom": 88, "magnetic_order": "ferrimagnetic"}, "notes_on_the_results": {"notes": ["By Löwdin's projections, Nb's d orbitals hold 4.48 electrons, and dxy + dx²−y² − (dxz + dyz)/2 − dz² is +0.09, with z along the axis of Vzz. These counts move charge from anions to cations, so they compare only between sites with like neighbours, and to about 0.03 electron. A positive imbalance makes Vzz more positive, but uneven p orbitals, which aren't counted, often outweigh it.", "At V, Fe1 and Fe2, a coarser mesh of k-points may change the gradient by up to a quarter, or by 0.04 × 10²¹ V/m² where it is small."]}, "run_times": {"this_property": ["r²SCAN single point with electric field gradients, 2 runs (6 atoms, spin-polarised): 37 s (2,250 k-points) and 58 s (4,704 k-points) on 16 vCPUs (AMD EPYC).", "r²SCAN single point (6 atoms, 1,152 k-points, spin-polarised): 84 s on 4 vCPUs (AMD EPYC).", "Together these used 31 vCPU-minutes."]}}